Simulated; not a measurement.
{"formula": "Na2CaHgF6", "space_group": "R3", "property": "electric field gradients and quadrupole couplings", "method": {"name": "r²SCAN", "program": "dft", "known_error": "These runs use's own PAW data, which differ from the ground state's."}, "notes": ["The gradients are for atoms at rest. Vzz is the tensor's principal value of largest size. A coupling is the size of eQVzz/h, for the isotope's tabulated quadrupole moment Q (Stone, IAEA, INDC(NDS)-0833, 2021). A site's number counts its element's sites in the structure's order.", "Spin–orbit coupling is left out, which can move the gradients at and beside Hg. In our tests it moved some heavy elements' by next to nothing, and Bi's in Bi₂Se₃ by over half.", "We haven't compared a gradient at Hg with measurement, so the known error doesn't cover it.", "The remaining notes are on the crystal's structure and ground state.", "The gap of a halide in r²SCAN is typically 25 to 35% too narrow, by our tests.", "With spin–orbit coupling a gap in r²SCAN is usually too narrow, so it needn't be nearer the real one than the gap without."], "structure": {"cell": {"a": 5.801, "c": 15.085}, "sites": [["Na", "3a", 0, 0, 0], ["Na", "3a", 0, 0, 0.4969], ["Ca", "3a", 0, 0, 0.7095], ["Hg", "3a", 0, 0, 0.2124], ["F", "9b", 0.0376, 0.672, 0.7715], ["F", "9b", 0.0422, 0.3771, 0.2732]], "relaxed_in": "r²SCAN", "starting_structure": "a calculated one from the Alexandria database"}, "values": {"sites": {"Na1": {"Vzz_1e21_V_per_m2": 0.43, "asymmetry": 0.0, "isotope": "23Na", "quadrupole_coupling_size_MHz": 1.08, "highest_NQR_line_MHz": 0.539}, "Na2": {"Vzz_1e21_V_per_m2": 0.53, "asymmetry": 0.0, "isotope": "23Na", "quadrupole_coupling_size_MHz": 1.32, "highest_NQR_line_MHz": 0.662}, "Ca": {"Vzz_1e21_V_per_m2": 1.22, "asymmetry": 0.0, "isotope": "43Ca", "quadrupole_coupling_size_MHz": 1.21, "highest_NQR_line_MHz": 0.259}, "Hg": {"Vzz_1e21_V_per_m2": 6.22, "asymmetry": 0.0, "Vzz_axis": "along c", "isotope": "201Hg", "quadrupole_coupling_size_MHz": 58.2, "highest_NQR_line_MHz": 29.1}, "F1": {"Vzz_1e21_V_per_m2": 4.7, "asymmetry": 0.11}, "F2": {"Vzz_1e21_V_per_m2": 7.12, "asymmetry": 0.07}}}, "ground_state": {"method": "r²SCAN", "program": "dft", "energy_above_hull_meV_per_atom": 38, "magnetic_order": "none"}, "run_times": {"this_property": ["r²SCAN single point with electric field gradients (10 atoms, 320 k-points): 18 s on 4 vCPUs (Intel Xeon)."]}}